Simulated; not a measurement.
{"formula": "La5Ni", "space_group": "Cmcm", "property": "Bader charges", "method": {"name": "r²SCAN, with Bader's analysis of the density", "program": "our DFT code", "known_error": "In our tests on over 100 crystals, our DFT code's and VASP's mean charges of an element differed by 0.01 e in the median, and by about 0.3 e at most, in perchlorates, where our DFT code's match a calculation with all the electrons."}, "notes": ["Sites are numbered by element in the order of the structure's list, and are given only where an element's atoms differ by 0.05 e or more.", "A Bader charge is not an oxidation state: in a salt it's usually smaller, and in an alloy it also counts how the atoms share the space.", "Our own script averages the atoms' charges, and gives any maximum of the density on a bond between two like atoms of a non-metal or metalloid to those atoms.", "Electrons between the atoms, as in an electride, count as an atom's unless the density has a maximum there."], "caution": "The crystal's structure or ground state is in some doubt; see the notes after the results.", "values": {"mean_charges_e": {"La": 0.31, "Ni": -1.55}, "charges_of_unlike_sites_e": {"La1": -0.02, "La2": 0.75, "La3": -0.17, "La4": 0.49}, "mean_basin_volumes_Å3": {"La": 34.3, "Ni": 25.0}}, "structure": {"cell": {"a": 3.767, "b": 19.415, "c": 10.744}, "sites": [["La", "4a", 0, 0, 0], ["La", "4c", 0, 0.3584, 0.25], ["La", "4c", 0, 0.5618, 0.25], ["La", "8f", 0, 0.1872, 0.0667], ["Ni", "4c", 0, 0.7411, 0.25]], "relaxed_in": "r²SCAN", "starting_structure": "a calculated one from the Alexandria database"}, "ground_state": {"method": "r²SCAN", "program": "our DFT code", "energy_above_hull_meV_per_atom": null, "magnetic_order": "antiferromagnetic"}, "notes_on_the_results": {"notes": ["The remaining notes are on the crystal's structure and ground state.", "Only some starts reach its moments, and DFT often gives such a metal moments that the real one lacks, so this one's may not be real."]}, "run_times": {"this_property": ["Our DFT code, r²SCAN single point with Bader charges (12 atoms, 240 k-points, spin-polarised): 2.9 min on 16 vCPUs (Intel Xeon)."]}}